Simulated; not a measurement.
{"formula": "Zn", "space_group": "P6_3/mmc", "property": "phonon-limited electrical resistivity", "method": {"name": "Harmonic phonons and their coupling to the electrons by linear response in r²SCAN, without spin–orbit coupling, and then the Boltzmann equation, whose result our own script scales to the converged plasma energy", "program": "dft", "known_error": "In our tests it gave 0.8 to 1.4 times the measured resistivities of 15 elements, and over twice that of Cd."}, "notes": ["The mesh of phonons stands for a supercell 14 Å wide. The electrons' smearing of 0.4 eV, with which the phonons were calculated, can hide a weak charge-density wave. For the sums over the Fermi surface, the phonons and their coupling were interpolated onto a much denser mesh.", "The resistivity that is given without an axis is the inverse of the conductivity's mean over directions, the mean free path is a mean too, and the plasma energy a root mean square.", "In our tests on 20 superconductors, λ in r²SCAN was typically 1.5 times the value inferred from experiment."], "caution": "The crystal's structure or ground state is in some doubt; see the notes after the results.", "values": {"resistivity_300K_microohm_cm": 6.3, "resistivity_by_axis_300K_microohm_cm": {"a": 6.1, "c": 6.8}, "resistivity_rise_300K_percent_per_K": 0.35, "resistivity_77K_microohm_cm": 1.3, "resistivity_of_8nm_wire_along_best_of_three_axes_300K_microohm_cm": 14, "current_weighted_mean_free_path_300K_nm": 17, "drude_lifetime_300K_fs": 9.0, "electronic_thermal_conductivity_by_wiedemann_franz_300K_W_per_m_K": 120, "plasma_energy_eV": 9.3, "plasma_energy_by_axis_eV": {"a": 8.6, "c": 11}, "root_mean_square_fermi_speed_1e6_m_per_s": 1.58, "states_of_both_spins_at_fermi_level_per_eV_per_atom": 0.19, "electron_phonon_coupling_lambda": 0.46, "transport_electron_phonon_coupling": 0.47, "phonon_energy_below_which_half_of_the_transport_coupling_lies_meV": 8.8, "phonon_energy_below_which_half_of_the_resistivity_at_77K_lies_meV": 7.8}, "measured": ["The measured resistivity is 5.9 μΩ cm, at 293 K (quoted by Wikipedia).", "The measured resistivity is 5.59 μΩ cm, along c, at 273 K, on a single crystal (assessed by Hall and Germann, 1970).", "The measured resistivity is 5.39 μΩ cm, in the basal plane, at 273 K, on a single crystal (assessed by Hall and Germann, 1970).", "A measured resistivity includes scattering by defects, and in a magnet by spins.", "Measured: electron–phonon coupling constant 0.38 (by McMillan's formula, from Tc and Debye temperature, mu* = 0.1).", "Measured: electron–phonon coupling constant 0.38 (by McMillan's formula, from measured Tc with mu* = 0.13).", "Measured: electron–phonon coupling constant 0.37 (recommended thermodynamic lambda).", "Measured: plasma energy 10 eV.", "Measured: plasma energy 10.01 eV.", "Measured: resistivity 6.1 μΩ cm (hcp, 293 K).", "Measured: resistivity 5.83 μΩ cm (hexagonal, in the basal plane).", "Measured: resistivity 6 μΩ cm (along c, heading says room temperature, text says near 0 C).", "Measured: resistivity 5.99 μΩ cm (293 K).", "Measured: resistivity 5.81 μΩ cm (in the basal plane, 293 K).", "Measured: resistivity 6.13 μΩ cm (along c, 298 K).", "Measured: resistivity 5.83 μΩ cm (hcp, in the basal plane, 298 K)."], "structure": {"cell": {"a": 2.623, "c": 4.813}, "sites": [["Zn", "2c", "1/3", "2/3", 0.25]], "relaxed_in": "r²SCAN", "starting_structure": "a measured one from the Crystallography Open Database"}, "ground_state": {"method": "r²SCAN", "program": "dft", "energy_above_hull_meV_per_atom": 0, "magnetic_order": "none"}, "notes_on_the_results": {"notes": ["In μΩ cm, the resistivity is 1207 times the transport coupling, λ_tr, over the square of the plasma energy in eV, times 0.98 for how fully 300 K excites the phonons, and times 0.99 for the rest: the current favours the states that scatter least, and the bands change within kT of the Fermi level. The rise with temperature and the value at 77 K are by Ziman's formula, which at 77 K lay 10 to 80% above the full Boltzmann equation in our tests.", "The wire is a square one along c, the best of three directions at right angles, whose walls scatter every electron diffusely. Wires in other directions may differ: in our two tests on cubic metals, they gave up to 7% more in NiAl, and about twice as much in ReO₃.", "The mean free path isn't scaled to the converged plasma energy, and its convergence with the mesh for the Fermi surface wasn't checked. With an eighth of the points on the mesh for the Fermi surface, the resistivity comes out 6% lower, and changes by up to 8% along single directions, and the wire's differs by 3%. That is usually mostly the coarser mesh's own error, and no error bar. The full mesh's density of states is within 3% of the converged one. There were 2 runs, in which the phonons' mesh, the k-points and the Fermi surface's mesh stood for supercells of the following widths. At 13, 39 and 105 Å, the softest phonons depended much on their interpolation, and λ was 0.44. The run at 14, 43 and 116 Å gave this result. At q = (0, 0, 0.5) and q = (0.5, 0, 0.5) in the reciprocal axes of the cell that is given, where a distortion would double the primitive cell, the phonons are merely interpolated, so an instability there could be missed. Plainly interpolated, some phonons would be imaginary, and only their correction on a finer mesh of k-points makes them real, so λ is rougher than usual.", "The remaining notes are on the crystal's structure and ground state.", "Its volume ends 6% smaller than in the measured structure from which it began, which is beyond the usual error."]}, "run_times": {"this_property": ["r²SCAN single point (2 atoms, 405 k-points): 4 s on 4 vCPUs (AMD EPYC).", "r²SCAN relaxation, 2 runs (2 atoms, 6 steps): 9 s (3,971 k-points) and 14 s (8,750 k-points) on 4 vCPUs (AMD EPYC).", "r²SCAN DFPT electron–phonon coupling with its ground state, Boltzmann resistivity and Eliashberg equations, 2 runs (2 atoms): 12 min (2,025 k-points, 75-point q-mesh, 38,400-point fine k- and q-mesh) and 24 min (2,916 k-points, 108-point q-mesh, 55,296-point fine k- and q-mesh) on 16 vCPUs (AMD EPYC).", "Together these used 9.7 vCPU-hours."]}}